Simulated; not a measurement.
{"formula": "CaLa6In5", "space_group": "Immm", "property": "plasma frequency and Fermi velocity", "method": {"name": "r²SCAN", "program": "The DFT code and BoltzTraP2 26.3.1", "known_error": "In our tests on 28 metals, its plasma frequencies missed the measured ones by 13% in the median and were mostly too high, most of all in the magnets Fe and FeSn, at 1.7 and 2.6 times the measured."}, "notes": ["BoltzTraP2 interpolated the bands from 645 irreducible k-points. The sums over the Fermi surface are at 300 K, without spin–orbit coupling. The plasma frequency is Drude's, unscreened. All electrons are taken to have one mean free path λ, which isn't calculated. Correlations that make electrons heavier are left out."], "values": {"plasma_frequency_eV": 1.95, "rms_fermi_velocity_1e5_m_per_s": 2.45, "resistivity_times_mean_free_path_1e-16_ohm_m2": 34.6, "lowest_plasma_frequency_eV": 1.75, "highest_plasma_frequency_eV": 2.04, "resistivity_times_mean_free_path_along_best_axis_1e-16_ohm_m2": 30.3, "resistivity_times_mean_free_path_along_worst_axis_1e-16_ohm_m2": 42.6}, "structure": {"cell": {"a": 5.677, "b": 7.824, "c": 17.256}, "sites": [["Ca", "2a", 0, 0, 0], ["La", "4h", 0, 0.2255, 0.5], ["La", "8l", 0, 0.2577, 0.1768], ["In", "2d", 0.5, 0, 0.5], ["In", "4i", 0, 0, 0.3322], ["In", "4j", 0.5, 0, 0.1475]], "relaxed_in": "r²SCAN", "starting_structure": "a calculated one from the Alexandria database"}, "ground_state": {"method": "r²SCAN", "program": "dft", "energy_above_hull_meV_per_atom": 61, "magnetic_order": "none"}, "notes_on_the_results": {"notes": ["The plasma frequency is 2.04 eV along c, 2.03 along a and 1.75 along b, with a root mean square of 1.95. On their own k-mesh, these sums have 0.77 states per eV and atom at the Fermi level.", "The resistivity times λ is 30.3 × 10⁻¹⁶ Ω m² along a, 33.1 along c and 42.6 along b, with a harmonic mean of 34.6."]}, "run_times": {"this_property": ["r²SCAN single point with band energies, 7 runs (12 atoms, 135 k-points): from 13 s (bands at 42 k-points) to 50 s (bands at 645 k-points) on 16 vCPUs (AMD EPYC), summing to 3.9 min.", "BoltzTraP2, band interpolation and Boltzmann transport, 4 runs (12 atoms, 8 bands): from 4 s (42 irreducible k-points) to 7 s (645 irreducible k-points) on 4 vCPUs (AMD EPYC), summing to 19 s.", "Together these used 63 vCPU-minutes."]}}